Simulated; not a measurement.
{"formula": "Na3Ba7Pt2", "space_group": "Cmmm", "property": "optical response and colour of a metal", "method": {"name": "r²SCAN", "program": "dft", "known_error": "In our tests on 21 metals, its reflectance near 633 nm missed the measured one by 4 percentage points in the median, but by 19 to 28 in copper, TiN and AuAl₂, and in an earlier test by 38 in VN."}, "notes": ["The spectrum is that of independent particles, without local fields or spin–orbit coupling. The free electrons' damping isn't calculated, but taken as 0.1 eV. The transitions between bands are smeared by 0.1 eV, and their lifetimes, which would smooth peaks and dips, are left out.", "A reflectance is a flat surface's at normal incidence, and the colour is that of its mirror reflection in daylight. They and ε are means over polarisations. The film is free-standing and has that mean ε, and the sunlight is AM1.5G. The sphere is far smaller than the wavelength, and a value for a range is a mean over photon energy. The dip is the lowest clear local minimum from 390 to 750 nm, and its place is only rough.", "The lowest plasmon is taken as the first energy at which ε₁ rises through zero with an ε₂ under 2, or under 5 if that zero is sharp. The strongest peak of energy loss can lie far higher."], "structure": {"cell": {"a": 6.277, "b": 31.011, "c": 6.268}, "sites": [["Na", "2a", 0, 0, 0], ["Na", "4i", 0, 0.2047, 0], ["Ba", "2c", 0.5, 0, 0.5], ["Ba", "4i", 0, 0.3993, 0], ["Ba", "4j", 0, 0.1025, 0.5], ["Ba", "4j", 0, 0.2997, 0.5], ["Pt", "4j", 0, 0.3982, 0.5]], "relaxed_in": "r²SCAN", "starting_structure": "a calculated one from the Alexandria database"}, "values": {"unscreened_plasma_energy_of_free_electrons_eV": 2.32, "least_unscreened_plasma_energy_over_polarisations_eV": 1.97, "polarisation_of_plasmon_and_onset": "along c", "lowest_plasmon_eV": 6.4, "interband_onset_eV": null, "reflectance_percent": {"450 nm": 28, "550 nm": 53, "633 nm": 63, "650 nm": 64}, "permittivity_at_633_nm": {"ε1": -5.7, "ε2": 4.8}, "dip_in_reflectance": {"wavelength_nm": 410, "reflectance_percent": 26}, "interband_ε2": {"0.5 eV": 42, "0.75 eV": 27, "1 eV": 24, "1.25 eV": 17, "1.5 eV": 13, "2 eV": 4.4, "3 eV": 3.8, "5 eV": 2.1}, "plasmonic_quality_−ε1/ε2_at_633_nm": 1.2, "colour_CIELAB": {"L*": 77, "a*": 4, "b*": 28, "C*": 29}, "sunlight_absorbed_by_an_opaque_piece_percent": 44, "daylight_through_a_10_nm_film_percent": 67, "width_of_hyperbolic_range_eV": 0.0, "absorption_of_a_small_sphere_in_water_um2_per_um3": {"400 to 700 nm": 48, "700 to 1350 nm": 9.4}, "mean_interband_ε2_from_800_to_2500_nm": 23}, "ground_state": {"method": "r²SCAN", "program": "dft", "energy_above_hull_meV_per_atom": 9, "magnetic_order": "none"}, "notes_on_the_results": {"notes": ["The free electrons' plasma energy is 2.32 eV (2.4 along a, 2.0 along b and 2.6 along c). The plasmon is given for light polarised along c, where the crystal conducts best. That polarisation's ε₁ first rises through zero at 2.62 eV, but with an ε₂ of 3.0 that is too damped to count as a plasmon. With such a loss a zero counts only if its width is under a fifth of its energy, and this one's width is 1.86 eV. The lowest zero that is sharp, or has little loss, is the plasmon at 6.40 eV. By axis, the lowest plasmons are: 6.53 eV (a zero at 2.59 eV is too damped) along a, 5.11 eV (a zero at 3.12 eV is too damped) along b and 6.40 eV (a zero at 2.62 eV is too damped) along c.", "Up to 8 eV, the mean ε₂ of the transitions between bands has a local peak of 4.4 at 3.3 eV. For light polarised along c, the ε₂ of the transitions between bands is already over 1 at 0.3 eV, the lowest energy that is looked at, so no onset is given. A clear window, in which it stays under 1 just above the plasmon, is looked for only where the plasmon lies under 5 eV.", "At 633 nm, depending on the polarisation, it reflects 67% along a, 58% along b and 65% along c, a contrast of 10 points by the unrounded values.", "Between 0.5 and 5 eV, a small sphere of it in water absorbs with its most prominent peak at 4.25 eV, where its cross-section for each volume is 99 μm² per μm³ and ε is −1.4 + 2.6i for the polarisation that absorbs most. The sphere's plasmon needs ε₁ near −3.5 and a small ε₂.", "From 2.59 eV to 3.12 eV, ε₁ is negative for one polarisation and positive for another, and that is the widest of several such stretches. But to count as hyperbolic it has to be larger in size than ε₂ in both, and no such range is 0.05 eV wide. Within that stretch it comes nearest at 2.92 eV, where ε is 0.15 + 3.8i along a, −0.81 + 3.3i along b and 0.80 + 3.9i along c."]}, "run_times": {"this_property": ["r²SCAN single point with independent-particle optics (12 atoms, 100 k-points, 270 bands, k·p interpolation between the k-points): 6.4 min on 4 vCPUs (Intel Xeon)."]}}